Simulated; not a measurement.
{"formula": "BiGe5Te4", "space_group": "I4/mmm", "property": "electric field gradients and quadrupole couplings", "method": {"name": "r²SCAN+rVV10", "program": "dft", "known_error": "In our tests on 74 crystals, 83 quadrupole couplings of various elements lay typically 10% from the measured ones, and within 25% four times in five, though small ones can be far off."}, "notes": ["The gradients are for atoms at rest. Vzz is the tensor's principal value of largest size. A coupling is the size of eQVzz/h, for the isotope's tabulated quadrupole moment Q (Stone, IAEA, INDC(NDS)-0833, 2021, and for Bi arXiv:2503.19488). A site's number counts its element's sites in the structure's order. The gradients are calculated with harder PAW data than usual, which can change the gradients at elements other than Bi by about a tenth.", "Spin–orbit coupling is left out, which can move the gradients at and beside Bi and Te. In our tests it moved some heavy elements' by next to nothing, and Bi's in Bi₂Se₃ by over half."], "values": {"sites": {"Ge1": {"Vzz_1e21_V_per_m2": 11.2, "asymmetry": 0.0, "isotope": "73Ge", "quadrupole_coupling_size_MHz": 53.2, "highest_NQR_line_MHz": 8.87}, "Ge2": {"Vzz_1e21_V_per_m2": -0.86, "asymmetry": 0.0, "isotope": "73Ge", "quadrupole_coupling_size_MHz": 4.1, "highest_NQR_line_MHz": 0.683}, "Ge3": {"Vzz_1e21_V_per_m2": -4.29, "asymmetry": 0.0, "isotope": "73Ge", "quadrupole_coupling_size_MHz": 20.3, "highest_NQR_line_MHz": 3.39}, "Bi": {"Vzz_1e21_V_per_m2": -35.5, "asymmetry": 0.0, "Vzz_axis": "along c (towards a neighbouring Ge)", "isotope": "209Bi", "quadrupole_coupling_size_MHz": 362, "highest_NQR_line_MHz": 60.4}, "Te1": {"Vzz_1e21_V_per_m2": -3.99, "asymmetry": 0.0}, "Te2": {"Vzz_1e21_V_per_m2": 1.43, "asymmetry": 0.0}}}, "structure": {"cell": {"a": 4.176, "c": 29.885}, "sites": [["Ge", "2a", 0, 0, 0], ["Ge", "4e", 0, 0, 0.2007], ["Ge", "4e", 0, 0, 0.3997], ["Bi", "2b", 0, 0, 0.5], ["Te", "4e", 0, 0, 0.1007], ["Te", "4e", 0, 0, 0.2995]], "relaxed_in": "r²SCAN+rVV10", "starting_structure": "a guess, made by putting other elements into a known structure and scaling its cell"}, "ground_state": {"method": "r²SCAN+rVV10", "program": "dft", "energy_above_hull_meV_per_atom": 160, "magnetic_order": "none"}, "notes_on_the_results": {"notes": ["By Löwdin's projections, Bi's p orbital along the axis of Vzz holds 1.09 electrons, and the two across it 0.96 each on average. These counts move charge from anions to cations, so they compare only between sites with like neighbours, and to about 0.03 electron. In our tests an imbalance of under 0.2 electron followed the gradient poorly.", "At Ge1, Ge2, Ge3, Te1 and Te2, a coarser mesh of k-points may change the gradient by up to a quarter, or by 0.04 × 10²¹ V/m² where it is small."]}, "run_times": {"this_property": ["r²SCAN+rVV10 single point with electric field gradients, 2 runs (10 atoms, 800 eV cutoff): 23 s (675 k-points) and 47 s (1,600 k-points) on 16 vCPUs (AMD EPYC).", "r²SCAN+rVV10 single point (10 atoms, 324 k-points): 41 s on 4 vCPUs (AMD EPYC).", "Together these used 21 vCPU-minutes."]}}